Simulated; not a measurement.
{"series": "Permittivity and gap: perovskite SrTiO₃ with n times 1 Ba for Sr, in the lowest arrangement found, as a (110) film at 0% biaxial strain", "what_changes": "the share", "about": "These values are gathered from the members' own records, and the series may have further members that aren't given here. A pair of members is compared in the methods that have both. The methods disagree on it if two put it in opposite orders, each by more than any stated margin, and it's otherwise too close to tell if one is within that margin. Signs are counted likewise. A percentage is null where the mean size is within the margin. Agreement between methods doesn't show that they're right.", "quantities": [{"quantity": "1000 over the static permittivity normal to the film", "methods_and_checks": [{"for": ["n = 0"], "about": "DFT in VASP at 0 K, in small ordered cells, from structures that the learned potential PET-MAD proposed. Each functional has its own relaxations. A ferroelectric cell's permittivity is that of one frozen domain. So a dopant or strain that makes it more polar can lower it here, and yet raise it at room temperature, by bringing the Curie point nearer. No such permittivity has a check against measurements. Of the checks against measurements that bear on such cells, r²SCAN+rVV10 passed 2 and missed 3, as the members' records say. Undoped SrTiO₃ is slightly ferroelectric here in r²SCAN+rVV10 and PBEsol, but not in the LDA, so a change that undoes this can raise its permittivity. The real crystal isn't polar even when cold, because of its ions' quantum motion, which is left out here."}, {"for": ["n = 1 in 4 formula units, Sr₃BaTi₄O₁₂", "n = 3 in 4 formula units, SrBa₃Ti₄O₁₂"], "about": "DFT in VASP at 0 K, in small ordered cells, from structures that the learned potential PET-MAD proposed. Each functional has its own relaxations. A ferroelectric cell's permittivity is that of one frozen domain. So a dopant or strain that makes it more polar can lower it here, and yet raise it at room temperature, by bringing the Curie point nearer. No such permittivity has a check against measurements. Of the checks against measurements that bear on such cells, r²SCAN+rVV10 passed 2 and missed 4, as the members' records say. It missed the check of changes with doping and alloying. A doped cell is one arrangement in one shape of cell, either of which can decide the sign of a change. Undoped SrTiO₃ is slightly ferroelectric here in r²SCAN+rVV10 and PBEsol, but not in the LDA, so a change that undoes this can raise its permittivity. The real crystal isn't polar even when cold, because of its ions' quantum motion, which is left out here."}], "agreement": {"margin": 0.3, "all methods": {"on_each_pair's_order": {"agree": 3, "disagree": 0}}, "PBEsol against r²SCAN+rVV10": {"on_each_pair's_order": {"agree": 3, "disagree": 0}, "mean_difference": 0.367, "mean_absolute_difference_as_percent_of_the_mean_size": 19.4}}}, {"quantity": "1000 over the mean static permittivity"}, {"quantity": "the permittivity between fields of ±1 MV/cm normal to the film", "methods_and_checks": [{"for": ["n = 0"], "about": "DFT in VASP at 0 K, in small ordered cells, from structures that the learned potential PET-MAD proposed. Each functional has its own relaxations. Of the checks against measurements that bear on such cells, r²SCAN+rVV10 passed none and missed 1, as the members' records say."}, {"for": ["n = 1 in 4 formula units, Sr₃BaTi₄O₁₂", "n = 3 in 4 formula units, SrBa₃Ti₄O₁₂"], "about": "DFT in VASP at 0 K, in small ordered cells, from structures that the learned potential PET-MAD proposed. Each functional has its own relaxations. Of the checks against measurements that bear on such cells, r²SCAN+rVV10 passed none and missed 1, as the members' records say. A doped cell is one arrangement in one shape of cell, either of which can decide the sign of a change."}], "agreement": {"margin": 8.5, "all methods": {"on_each_pair's_order": {"agree": 1, "disagree": 2}}, "PBEsol against r²SCAN+rVV10": {"on_each_pair's_order": {"agree": 3, "disagree": 0}, "mean_difference": 19.1, "mean_absolute_difference_as_percent_of_the_mean_size": 8.8}}}, {"quantity": "the gap, in eV", "methods_and_checks": [{"for": ["n = 0"], "about": "DFT in VASP at 0 K, in small ordered cells, from structures that the learned potential PET-MAD proposed. Each functional has its own relaxations, but for the hybrids and any G₀W₀, which are on the r²SCAN+rVV10 structures. Of the checks against measurements that bear on such cells, HSE06 passed 1 and missed none, as the members' records say."}, {"for": ["n = 1 in 4 formula units, Sr₃BaTi₄O₁₂", "n = 3 in 4 formula units, SrBa₃Ti₄O₁₂"], "about": "DFT in VASP at 0 K, in small ordered cells, from structures that the learned potential PET-MAD proposed. Each functional has its own relaxations, but for the hybrids and any G₀W₀, which are on the r²SCAN+rVV10 structures. Of the checks against measurements that bear on such cells, HSE06 passed 1 and missed none, as the members' records say. A doped cell is one arrangement in one shape of cell, either of which can decide the sign of a change."}], "agreement": {"margin": 0.02, "all methods": {"on_each_pair's_order": {"agree": 2, "disagree": 1}}, "PBEsol against r²SCAN+rVV10": {"on_each_pair's_order": {"agree": 2, "disagree": 0, "too_close_to_tell": 1}, "mean_difference": -0.357, "mean_absolute_difference_as_percent_of_the_mean_size": 14.4}, "HSE06 against r²SCAN+rVV10": {"on_each_pair's_order": {"agree": 2, "disagree": 0, "too_close_to_tell": 1}, "mean_difference": 1.11, "mean_absolute_difference_as_percent_of_the_mean_size": 44.9}, "dielectric-dependent hybrid against r²SCAN+rVV10": {"on_each_pair's_order": {"agree": 2, "disagree": 0, "too_close_to_tell": 1}, "mean_difference": 1.07, "mean_absolute_difference_as_percent_of_the_mean_size": 43.0}}}]}